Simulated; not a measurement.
{"formula": "LaAl2", "space_group": "Fd-3m", "property": "Raman spectrum", "method": {"name": "harmonic modes at Γ, from force constants by perturbation theory in r²SCAN", "program": "Our DFT code, with our own scripts for the modes and their symmetries", "known_error": "In our tests on 8 metals, half of 23 measured Raman lines were met within 2.1%, but three were 13 to 15% off."}, "notes": ["The lines' areas aren't calculated.", "The k-points can move a metal's low modes far: in our tests a denser mesh raised one by half in one metal, and made a large imaginary one real in another."], "caution": "Some of these results are doubtful; see the notes after them.", "structure": {"origin_choice": 2, "cell": {"a": 8.134}, "sites": [["La", "8a", 0.125, 0.125, 0.125], ["Al", "16d", 0.5, 0.5, 0.5]], "relaxed_in": "r²SCAN", "starting_structure": "a calculated one from the Materials Project"}, "values": {"lines_allowed_by_symmetry": 1, "strongest_line_cm-1": 108, "strongest_line_percent_of_area": null, "strongest_line_efficiency_1e-9_per_cm_per_sr": null, "total_efficiency_1e-9_per_cm_per_sr": null, "lines": [{"frequency_cm-1": 108, "symmetry": "T2g", "kinetic_energy_and_motion": "La 100%"}], "optical_modes_by_where_symmetry_allows_them": {"Raman": "T2g", "infrared": "2T1u", "neither Raman nor infrared": "A2u + Eu + T2u"}}, "ground_state": {"method": "r²SCAN", "program": "our DFT code", "energy_above_hull_meV_per_atom": 0, "magnetic_order": "none"}, "notes_on_the_results": {"notes": ["In r²SCAN the crystal has no gap, so any laser would be in resonance.", "A separate calculation of its harmonic spectrum, by frozen waves, found no imaginary mode at its own wavevectors.", "The remaining notes are on the crystal's structure and ground state.", "Only estimates put some other structures of this formula higher, so one may still be lower. They rest partly on a stored DFT result in VASP's r²SCAN, shifted by a fit to the scale of our DFT code's r²SCAN, and partly on a structure that a learned potential relaxed, and DFT didn't."]}, "run_times": {"this_property": ["Our DFT code, r²SCAN DFPT Γ-point phonons with their ground state (6 atoms, 9×9×9 k-mesh): 71 s on 16 vCPUs (AMD EPYC)."]}}